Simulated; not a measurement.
{"material": "amorphous SiO₂/largely crystalline HfO₂ with an oxide layer of 50% In and 50% Li", "family": "dipole layers between amorphous silica and largely crystalline hafnia", "design": {"dopant": "Li", "codopant": "In", "share": 50}, "added_cations_1e14_per_cm2": {"In": 3.63, "Li": 3.63}, "method": "Learned potentials made this structure. NEP89 quenched the two films, and PET-MAD relaxed them, and then, with every mass set to 25 u, melted the middle of the stack at 5000 K, held it at 3200 K for 4.5 ps, cooled it to 1400 K in 9 ps and then to 100 K, and relaxed it. r²SCAN at 500 eV (PAW, Γ point, dipole correction) then relaxed it for up to 12 steps, towards 0.12 eV/Å. Atoms tagged 0 stayed where the potentials put them, and those tagged 2 moved as one body. The undoped stacks' and crystalline oxides' values were calculated beforehand in the DFT code, with the same PAW files. A threshold shift is the vacuum step of a blank, which is the same stack with a layer of HfO₂, less this stack's.", "check_against_measurements": "This method missed its check: for six elements, differences between mean shifts were 0.32 V off, where 0.25 was allowed and predicting no change gives 0.44. That supports a large change's direction, and not its size. The other quantities are unchecked. No measured shift was compared for In. No measured shift was compared for Li.", "limits": "There is no silicon channel, gate metal or fixed charge, and the layer was put at the interface by hand. The potentials have no explicit long-range electrostatics. PET-MAD's energies favour large dipoles more than r²SCAN's do, so it probably exaggerates differences between layers. The slab's free faces can set its gap. The melt's height is fixed by an assumed volume for each oxide, which the added thickness mostly repeats.", "note": "This is one small glass. Its step scatters from glass to glass by 0.6 to 1.2 V, depending on the layer, so only the mean of many is a prediction. A state's shares are as the DFT code divides it among the atoms, and another division would give other shares.", "zero_of_the_shifts": "The blank only adds HfO₂ to HfO₂, which should shift nothing, yet its vacuum step lies 0.26 ± 0.05 V from that of the stack with no layer, for an unknown cause. So the zero of these shifts is unsure by about that much, and those from the blank were mostly more negative than the measured ones.", "threshold_shift_of_all_cells_V": {"mean": -0.662, "standard_error": 0.074, "cells": 127, "mean_from_the_stack_with_no_layer": -0.394}, "r2SCAN": {"vacuum_step_hafnia_less_silica_eV": -1.562, "slab_gap_eV": 3.068, "highest_filled_state_shares": {"Si": 0.05, "O": 0.94, "Hf": 0.0, "Li": 0.01, "In": 0.0}, "lowest_empty_state_shares": {"Si": 0.01, "O": 0.54, "Hf": 0.18, "Li": 0.01, "In": 0.26}, "threshold_shift_V": -0.839, "largest_force_left_eV_per_angstrom": 0.071, "dopants": {"In": {"effective_coordination_number": 5.39, "oxygen_bond_angstrom": 2.171, "share_of_its_oxygens_on_Si": 0.32, "share_of_its_oxygens_on_Hf": 0.84}, "Li": {"effective_coordination_number": 3.87, "oxygen_bond_angstrom": 2.094, "share_of_its_oxygens_on_Si": 0.76, "share_of_its_oxygens_on_Hf": 0.53}}, "Si_O_Si_bridges": 42, "oxygens_on_one_Si": 12, "O_O_bonds": 0}, "structure_from_the_learned_potentials": {"cell_angstrom": [10.5, 10.5, 28.0], "elements": "Si O O O O O Si Si Si O O Si O O O O Si O Si O O Si Si O O O Si O O Si O O Si Si O Si O Si O O Si Si Si O O O O O Si O O O O O O O O O Si O O O Si O Si O Si O O O Si O Hf Hf Hf O O O O O O O O O O O O Hf Hf Hf O O Hf Hf Hf O Hf Hf O Hf Hf O O O O O Hf O O O Hf Hf O Hf O O O Hf O Hf O O O O O O O O Hf O O O O O O Hf Hf Hf O Hf O O O O O O O O Li O In Li O In O In Li Li O In", "tags": "1110001011101001010110000001010001111000110010010101001010110110100101012222112221122111111211222121212111221111211122122111122222122121222111221111111111111111", "positions_angstrom": [[8.223, 5.292, 11.214], [8.969, 5.321, 9.788], [4.617, 8.957, 13.965], [1.648, 9.165, 5.55], [3.771, 7.743, 5.172], [7.476, 1.032, 5.813], [1.58, 1.401, 12.972], [8.667, 5.42, 8.226], [5.427, 2.4, 14.194], [0.155, 0.528, 12.773], [6.185, 2.071, 12.76], [5.131, 8.196, 5.959], [9.409, 8.992, 11.653], [7.151, 5.95, 8.106], [3.136, 3.356, 7.115], [4.14, 3.389, 13.826], [9.757, 3.975, 6.204], [7.857, 3.721, 11.52], [4.71, 3.02, 7.087], [2.681, 0.346, 13.495], [1.866, 4.055, 9.474], [0.182, 9.459, 6.166], [2.316, 7.725, 5.868], [6.136, 0.165, 7.835], [9.752, 8.157, 5.829], [8.655, 4.036, 7.392], [6.038, 0.501, 6.276], [1.046, 2.306, 14.206], [9.465, 2.635, 5.398], [1.594, 3.722, 11.092], [4.958, 1.707, 6.149], [1.26, 6.576, 5.449], [10.224, 6.617, 6.014], [3.129, 9.286, 13.316], [7.55, 8.294, 13.345], [7.293, 2.218, 11.562], [6.871, 5.852, 14.131], [5.891, 5.716, 7.117], [1.317, 1.88, 8.417], [0.708, 3.971, 6.921], [5.59, 1.165, 9.092], [3.372, 4.778, 13.33], [0.189, 0.71, 8.576], [9.818, 6.382, 7.585], [8.434, 1.07, 11.766], [0.458, 9.828, 7.742], [9.933, 0.17, 5.45], [6.661, 1.643, 10.187], [9.016, 1.282, 6.166], [3.188, 9.217, 11.678], [6.062, 6.858, 5.943], [10.403, 0.375, 10.115], [9.345, 1.273, 7.787], [4.539, 5.926, 8.009], [3.769, 7.832, 9.808], [2.402, 7.455, 7.478], [8.016, 0.297, 14.252], [9.585, 5.311, 5.276], [9.686, 0.086, 11.52], [2.76, 4.651, 11.819], [4.741, 8.423, 7.53], [4.56, 0.094, 9.823], [9.03, 7.844, 12.766], [5.104, 2.772, 8.632], [4.413, 9.162, 10.616], [5.697, 9.625, 5.453], [1.774, 3.389, 7.986], [0.186, 4.06, 11.676], [5.662, 4.224, 6.518], [2.011, 2.166, 11.608], [3.788, 7.325, 8.285], [5.714, 8.709, 11.423], [4.451, 4.598, 22.388], [7.951, 9.85, 22.406], [6.201, 1.933, 21.291], [7.951, 0.818, 21.014], [2.674, 7.416, 19.174], [6.356, 3.172, 15.298], [6.202, 8.556, 22.776], [4.452, 3.345, 20.803], [7.955, 8.6, 20.821], [6.314, 2.365, 18.723], [9.801, 2.224, 19.199], [6.199, 5.745, 22.821], [6.198, 0.499, 22.827], [3.731, 2.646, 16.812], [2.841, 9.932, 16.014], [9.511, 1.466, 14.642], [2.807, 0.899, 17.337], [4.725, 9.403, 16.011], [8.563, 1.958, 16.654], [4.451, 0.817, 21.006], [1.026, 8.34, 18.656], [4.451, 6.642, 18.426], [4.45, 9.852, 22.403], [0.95, 0.819, 21.007], [0.951, 4.599, 22.394], [7.775, 8.55, 18.537], [4.453, 8.597, 20.82], [5.985, 7.029, 12.748], [7.949, 4.598, 22.392], [2.735, 2.056, 19.203], [2.701, 0.502, 22.824], [9.896, 5.465, 15.387], [0.834, 7.288, 16.922], [4.677, 0.242, 17.636], [2.702, 7.188, 21.3], [9.697, 3.306, 22.767], [8.902, 3.246, 14.076], [10.122, 4.743, 18.599], [4.382, 3.366, 18.543], [1.184, 3.531, 18.756], [9.704, 8.558, 22.777], [10.04, 0.842, 17.684], [4.49, 7.592, 16.757], [9.91, 7.986, 14.122], [7.952, 6.073, 21.008], [9.7, 1.936, 21.295], [2.137, 8.05, 13.589], [9.702, 7.189, 21.302], [2.703, 5.746, 22.821], [1.063, 2.274, 17.141], [9.653, 7.487, 19.074], [1.259, 10.249, 18.272], [2.782, 4.719, 18.602], [2.702, 3.306, 22.759], [0.946, 3.346, 20.81], [9.702, 0.501, 22.828], [2.701, 1.935, 21.29], [7.95, 3.346, 20.806], [6.162, 7.456, 19.158], [9.701, 5.746, 22.822], [0.952, 6.071, 21.007], [8.841, 10.15, 18.642], [0.951, 8.596, 20.82], [7.864, 4.55, 15.124], [0.951, 9.853, 22.402], [6.202, 7.188, 21.3], [6.2, 3.304, 22.76], [9.617, 6.113, 17.252], [10.118, 10.422, 15.9], [5.235, 0.977, 14.979], [4.452, 6.071, 21.003], [2.701, 8.558, 22.774], [5.387, 4.975, 18.15], [6.78, 6.043, 11.262], [8.343, 7.623, 16.845], [4.247, 6.121, 13.091], [0.07, 4.056, 13.517], [2.176, 5.045, 14.419], [1.081, 6.836, 14.844], [6.63, 10.1, 13.05], [7.946, 4.868, 17.129], [8.151, 3.47, 18.625], [6.832, 9.643, 16.74], [6.455, 1.314, 16.792], [2.781, 7.04, 11.823], [2.251, 3.274, 15.457], [9.114, 6.314, 12.203], [8.467, 9.082, 15.337]]}, "structure_after_r2SCAN": {"cell_angstrom": [10.5, 10.5, 28.0], "elements": "Si O O O O O Si Si Si O O Si O O O O Si O Si O O Si Si O O O Si O O Si O O Si Si O Si O Si O O Si Si Si O O O O O Si O O O O O O O O O Si O O O Si O Si O Si O O O Si O Hf Hf Hf O O O O O O O O O O O O Hf Hf Hf O O Hf Hf Hf O Hf Hf O Hf Hf O O O O O Hf O O O Hf Hf O Hf O O O Hf O Hf O O O O O O O O Hf O O O O O O Hf Hf Hf O Hf O O O O O O O O Li O In Li O In O In Li Li O In", "tags": "1110001011101001010110000001010001111000110010010101001010110110100101012222112221122111111211222121212111221111211122122111122222122121222111221111111111111111", "positions_angstrom": [[8.282, 5.364, 11.207], [9.01, 5.368, 9.777], [4.735, 9.127, 13.917], [1.648, 9.165, 5.55], [3.771, 7.743, 5.172], [7.476, 1.032, 5.813], [1.656, 1.505, 12.92], [8.667, 5.42, 8.226], [5.527, 2.545, 14.149], [0.232, 0.624, 12.743], [6.246, 2.155, 12.712], [5.131, 8.196, 5.959], [9.454, 9.075, 11.637], [7.151, 5.95, 8.106], [3.136, 3.356, 7.115], [4.251, 3.537, 13.774], [9.757, 3.975, 6.204], [7.901, 3.788, 11.475], [4.71, 3.02, 7.087], [2.78, 0.474, 13.432], [1.896, 4.1, 9.44], [0.182, 9.459, 6.166], [2.316, 7.725, 5.868], [6.136, 0.165, 7.835], [9.752, 8.157, 5.829], [8.655, 4.036, 7.392], [6.038, 0.501, 6.276], [1.138, 2.434, 14.14], [9.465, 2.635, 5.398], [1.655, 3.817, 11.061], [4.958, 1.707, 6.149], [1.26, 6.576, 5.449], [10.224, 6.617, 6.014], [3.235, 9.416, 13.292], [7.612, 8.418, 13.324], [7.342, 2.287, 11.508], [6.965, 5.987, 14.105], [5.891, 5.716, 7.117], [1.317, 1.88, 8.417], [0.708, 3.971, 6.921], [5.612, 1.187, 9.081], [3.454, 4.902, 13.266], [0.189, 0.71, 8.576], [9.818, 6.382, 7.585], [8.511, 1.172, 11.731], [0.458, 9.828, 7.742], [9.933, 0.17, 5.45], [6.706, 1.66, 10.159], [9.016, 1.282, 6.166], [3.263, 9.284, 11.66], [6.062, 6.858, 5.943], [10.462, 0.401, 10.116], [9.345, 1.273, 7.787], [4.539, 5.926, 8.009], [3.782, 7.858, 9.805], [2.402, 7.455, 7.478], [8.09, 0.471, 14.202], [9.585, 5.311, 5.276], [9.742, 0.159, 11.518], [2.841, 4.738, 11.764], [4.741, 8.423, 7.53], [4.561, 0.143, 9.801], [9.084, 7.934, 12.754], [5.104, 2.772, 8.632], [4.458, 9.201, 10.572], [5.697, 9.625, 5.453], [1.774, 3.389, 7.986], [0.256, 4.173, 11.654], [5.662, 4.224, 6.518], [2.068, 2.258, 11.55], [3.788, 7.325, 8.285], [5.784, 8.768, 11.346], [4.617, 4.888, 22.31], [8.117, 10.141, 22.328], [6.366, 2.224, 21.213], [8.117, 1.109, 20.936], [2.83, 7.703, 19.091], [6.492, 3.318, 15.226], [6.368, 8.846, 22.697], [4.618, 3.635, 20.725], [8.12, 8.89, 20.743], [6.461, 2.599, 18.696], [9.967, 2.476, 19.118], [6.364, 6.036, 22.742], [6.363, 0.79, 22.749], [3.929, 2.878, 16.747], [3.0, 10.158, 15.975], [9.598, 1.644, 14.552], [2.983, 1.138, 17.29], [4.876, 9.631, 15.958], [8.701, 2.192, 16.595], [4.617, 1.108, 20.928], [1.168, 8.595, 18.584], [4.614, 6.885, 18.378], [4.616, 10.142, 22.325], [1.116, 1.109, 20.929], [1.116, 4.89, 22.315], [7.928, 8.823, 18.472], [4.619, 8.888, 20.741], [6.066, 7.139, 12.712], [8.115, 4.888, 22.313], [2.894, 2.331, 19.131], [2.866, 0.792, 22.746], [10.024, 5.64, 15.359], [0.967, 7.502, 16.869], [4.834, 0.468, 17.609], [2.868, 7.478, 21.222], [9.863, 3.596, 22.688], [9.02, 3.435, 14.013], [10.288, 4.997, 18.55], [4.554, 3.628, 18.473], [1.356, 3.803, 18.675], [9.87, 8.849, 22.698], [10.222, 1.094, 17.602], [4.661, 7.82, 16.707], [9.997, 8.115, 14.079], [8.117, 6.364, 20.93], [9.866, 2.227, 21.217], [2.247, 8.19, 13.597], [9.868, 7.479, 21.223], [2.868, 6.037, 22.743], [1.243, 2.53, 17.059], [9.8, 7.725, 19.007], [1.429, 10.5, 18.203], [2.951, 4.99, 18.52], [2.868, 3.597, 22.681], [1.112, 3.636, 20.731], [9.868, 0.792, 22.75], [2.867, 2.225, 21.211], [8.116, 3.636, 20.728], [6.325, 7.716, 19.095], [9.866, 6.037, 22.743], [1.118, 6.361, 20.929], [9.085, 10.364, 18.578], [1.117, 8.887, 20.741], [7.996, 4.722, 15.092], [1.117, 10.143, 22.324], [6.367, 7.479, 21.221], [6.365, 3.594, 22.682], [9.744, 6.348, 17.212], [10.236, 10.636, 15.834], [5.332, 1.136, 14.945], [4.618, 6.361, 20.924], [2.867, 8.849, 22.695], [5.566, 5.226, 18.087], [6.839, 6.112, 11.25], [8.462, 7.842, 16.793], [4.315, 6.252, 13.018], [0.204, 4.216, 13.492], [2.261, 5.172, 14.354], [1.18, 6.973, 14.808], [6.684, 10.24, 13.017], [8.082, 5.093, 17.085], [8.303, 3.695, 18.563], [6.984, 9.882, 16.721], [6.599, 1.541, 16.753], [2.854, 7.179, 11.771], [2.349, 3.44, 15.405], [9.166, 6.405, 12.189], [8.595, 9.278, 15.282]]}, "run_times": ["melt and quench of 2 cells with the learned potential PET-MAD, 64 runs (160 atoms): 4,083 to 8,524 s each on 4 vCPUs (AMD EPYC).", "r²SCAN relaxation, 127 runs (160 atoms): 105 to 904 s each on 16 vCPUs (AMD EPYC, Intel Xeon).", "HSE06 single point, 4 runs (160 atoms): 442 to 1,433 s each on 16 vCPUs (AMD EPYC, Intel Xeon)."]}